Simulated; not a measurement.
{"formula": "Ni5RhGe2", "space_group": "Pbam", "property": "magnetic ground state among collinear orders", "method": {"name": "r²SCAN", "program": "dft", "known_error": "On metals of V to Ni other than oxides and halides in our tests, it told rightly whether a magnet has a net moment or is an antiferromagnet in 82 of 96, made strong magnets' net moments 14% too large on average, and gave moments to 13 of 22 that have no magnetic order. Its competing phases and elements may have used any of our builds. Put on one zero, their energies agreed within 0.13 meV per atom in nine of ten, but about one magnetic run in fifty ended in another state."}, "notes": ["The moments are spins alone, and a site's is that within a sphere whose radius is about 0.4 of its atom's shortest bond.", "A label such as Ni1 counts that element's sites, in the structure's order.", "Moments that are too large can reverse the polarisation's sign, as they do in iron.", "In our tests r²SCAN made most magnetic metals' net moments too large, a few by over half. A weak moment can be several times too large, and even a large one may not be real."], "caution": "Some of these results are doubtful; see the notes after them.", "structure": {"cell": {"a": 5.115, "b": 10.182, "c": 3.559}, "sites": [["Ni", "2a", 0, 0, 0], ["Ni", "4g", 0.0143, 0.2461, 0], ["Ni", "4h", 0.2359, 0.869, 0.5], ["Rh", "2c", 0, 0.5, 0], ["Ge", "4h", 0.2511, 0.1259, 0.5]], "relaxed_in": "r²SCAN", "starting_structure": "a calculated one from the Alexandria database"}, "values": {"magnetic_order": "ferromagnetic", "kind_of_order_is_decided_in_this_method": true, "net_moment_μB_per_formula_unit": 1.33, "magnetisation_T": 0.17, "site_moments_μB": {"Ni1": 0.29, "Ni2": 0.28, "Ni3": 0.31, "Rh": 0.12}, "spin_polarisation_at_fermi_level_percent": -68, "list_of_orders": [{"order": "parallel spins", "energy_meV_per_magnetic_atom": 0}, {"order": "spins opposed in all of the Ni3–Ni3 pairs at 3.52 Å (0.2 μB on only 3/5 of the Ni)", "energy_meV_per_magnetic_atom": 12.2}, {"order": "no moments", "energy_meV_per_magnetic_atom": 12.4}]}, "ground_state": {"method": "r²SCAN", "program": "dft", "energy_above_hull_meV_per_atom": 37}, "notes_on_the_results": {"notes": ["By their coarse meshes of k-points, the list's energies can be several meV off.", "The polarisation is averaged over about 0.1 eV, and is negative since it favours the minority spin.", "DFT often gives a metal weak moments that the real one lacks, so this one's may not be real.", "This is the lowest state found from 26 collinear starts. The list's distances and energies, per Ni, are from rougher runs with fewer k-points, on the structure relaxed from parallel spins. With the full k-points, and relaxed only where that promised a gain, the best other state lies 12.3 meV per Ni higher."]}}